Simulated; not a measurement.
{"formula": "CoNi3Si4", "space_group": "Pm", "property": "surface energy and work function", "of": {"face": "(1 0 0)", "terminations": ["half a plane of Si, with 2 Ni at 0.97 Å beneath it as cut", "half a plane of Si, with Si at 0.69 Å and CoNi at 1.59 Å beneath it as cut"]}, "method": {"name": "r²SCAN on a slab", "program": "dft", "known_error": "In our r²SCAN tests, work functions were 0.2 eV too low on average and up to 0.7 (37 faces of 16 crystals), and five elements' mean surface energies within 21% of measurement; compounds' are untested."}, "notes": ["The slab has no spin, so any moment that Co or Ni would take up at the face is left out.", "The surface stress is rough: in our test on one face of a metal, it went from 0.8 to 1.9 N/m with the mesh and the thickness.", "The cut leaves half of one plane on each side, and a face that ends in a whole plane can have very different values.", "The slab's two sides differ, so its energy and stress are their means, and any pair of numbers is in the order of the terminations.", "The slab is bare and stoichiometric. A learned potential (PET-OMat) chose its cut and starting positions, from which r²SCAN relaxed it, with its middle held. A reconstruction may have been missed, and no other thickness was tried.", "The remaining notes are on the crystal's structure and ground state.", "r²SCAN puts the magnetic metals Cr, Fe and Co too low in energy beside many of their compounds, so one that has been made can seem unstable, most of all where that element is among its competing phases."], "values": {"mean_surface_energy_J_per_m2": 2.5, "work_function_eV": [4.82, 4.58], "mean_tensile_surface_stress_averaged_over_directions_N_per_m": 2.3, "outer_atoms_move_out_from_slab_middle_A": [{"Si": -0.29}, {"Si": -0.28}]}, "structure": {"cell": {"a": 5.121, "b": 3.258, "c": 5.655, "beta": 90.17}, "sites": [["Co", "1a", 0, 0, 0], ["Ni", "1a", 0.4987, 0, 0.118], ["Ni", "1b", 0.013, 0.5, 0.6169], ["Ni", "1b", 0.5121, 0.5, 0.5003], ["Si", "1a", 0.3228, 0, 0.7329], ["Si", "1a", 0.8298, 0, 0.3821], ["Si", "1b", 0.1814, 0.5, 0.2266], ["Si", "1b", 0.6952, 0.5, 0.8909]], "relaxed_in": "r²SCAN", "starting_structure": "a calculated one from the Materials Project", "slab": {"atoms": 48, "thickness_A": 15.4, "surface_cell": {"a": 6.52, "b": 6.53, "gamma": 60.0}}}, "ground_state": {"method": "r²SCAN", "program": "dft", "energy_above_hull_meV_per_atom": 8, "magnetic_order": "none"}, "notes_on_the_results": {"notes": ["The cut breaks 27.1 Ni–Si (2.25 to 2.40 Å), 5.4 Co–Ni (2.65 Å), 5.4 Co–Si (2.34 Å), 5.4 Ni–Ni (2.65 Å) and 5.4 Si–Si (2.66 Å) bonds per nm², for the two new faces together.", "Another cut of this face gives 2.64 J/m², as the mean of its two sides."]}, "run_times": {"this_property": ["The learned potential PET-OMat, first guess at the structure, which DFT may not use (8 atoms): 8 s on 4 vCPUs (Intel Xeon).", "The learned potential PET-OMat, screening and relaxations of candidate slabs, 3 runs (at most 112 atoms): from 72 s (1 face) to 6.6 min (14 faces) on 16 vCPUs (AMD EPYC), summing to 9.1 min.", "r²SCAN relaxation in a fixed cell (32 atoms, 48 k-points, cell with vacuum, 4 steps): 6 s on one H100 GPU.", "r²SCAN relaxation in a fixed cell, 3 runs (cell with vacuum): from 46 s (24 atoms, 84 k-points, 5 steps) to 2.4 min (48 atoms, 48 k-points, 5 steps) on 16 vCPUs (AMD EPYC), summing to 4.6 min.", "r²SCAN single point, 8 runs: from 25 s (8 atoms, 2,210 k-points) to 3.3 min (48 atoms, 99 k-points, cell with vacuum) on 16 vCPUs (AMD EPYC), summing to 11 min.", "Together these used 6.5 vCPU-hours and 6 s of an H100.", "These runs were for 4 cuts of its faces together."]}}